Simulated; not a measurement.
{"formula": "LiHgNpO5", "space_group": "C2/c", "property": "refractive index and optical absorption", "method": {"name": "r²SCAN with spin–orbit coupling, by independent particles, with the shift that would give HSE06's gap without the coupling, and without excitons, local fields or phonons", "program": "dft", "known_error": "In our tests it missed 15 measured gaps of compounds of Tl, Pb or Bi by 0.4 eV on average, mostly too low, and eight refractive indices were 4% too high."}, "notes": ["Each transition is smeared by 0.1 eV, which limits how well an onset is placed.", "The remaining notes are on the crystal's structure and ground state.", "Where empty 5f levels set the gap, that in r²SCAN can be far narrower than a hybrid functional's, and we haven't tested it against measurement.", "With spin–orbit coupling a gap in r²SCAN is usually too narrow, so it needn't be nearer the real one than the gap without."], "caution": "Some of these results are doubtful; see the notes after them.", "values": {"refractive_index_at_long_wavelengths": 2.15, "electronic_permittivity": 4.61, "refractive_index_at_589_nm": 2.3, "refractive_index_at_589_nm_by_polarisation": {"along b": 2.21, "at 3° from a": 2.29, "nearly perpendicular to the ab plane": 2.4}, "birefringence_at_long_wavelengths": 0.136, "birefringence_at_589_nm": 0.195, "abbe_number": null, "onset_of_direct_absorption_at_1_per_μm_eV": 2.34, "onset_above_band_gap_eV": 0.05, "onset_of_direct_absorption_at_10_per_μm_eV": 3.14, "direct_absorption_at_589_nm_per_μm": 0, "efficiency_of_an_ideal_solar_cell_0.5_μm_thick_by_direct_absorption_percent": 15.0}, "structure": {"cell": {"a": 6.449, "b": 10.279, "c": 7.726, "beta": 112}, "sites": [["Li", "4e", 0, 0.0372, 0.25], ["Hg", "4e", 0, 0.4315, 0.25], ["Np", "4c", 0.25, 0.25, 0], ["O", "4e", 0, 0.6835, 0.25], ["O", "8f", 0.0416, 0.1669, 0.0672], ["O", "8f", 0.2312, 0.4285, 0.1346]], "relaxed_in": "r²SCAN", "starting_structure": "a calculated one from the Alexandria database"}, "ground_state": {"method": "r²SCAN", "program": "dft", "energy_above_hull_meV_per_atom": 34, "magnetic_order": "none"}, "notes_on_the_results": {"notes": ["Every transition is moved up by 1.47 eV, which without the coupling would make the least direct gap 2.68 eV, as in HSE06. The coupling narrows r²SCAN's least direct gap by 0.39 eV, to 0.83 eV, which the shift makes 2.29 eV. It narrows r²SCAN's band gap by 0.37 eV, and the same change turns the 2.67 eV in HSE06 into 2.29 eV.", "Some polarisation reaches 1 per μm at 2.31 eV, and at 2.41 eV all of them do, a spread of 0.10 eV. The first polarisation lies along b and the last at 11° from a, 90° apart.", "Up to 9 eV, the mean ε₂, smoothed by 0.1 eV, has peaks of 2.9 at 5.2 eV and 3.9 at 7.9 eV.", "The mean index rises by 0.1238 from 656 to 486 nm, for an Abbe number of 10.5, which doesn't count, since the crystal absorbs at or near those wavelengths.", "Sunlight (AM1.5G) offers 9.0 mA/cm² above the band gap of 2.29 eV, of which a film 500 nm thick on a mirror, with no reflection at its front, absorbs 8.2. With only the radiative loss of a perfect absorber with that gap, a film's efficiency would be 15.0%. That is as uncertain as the absorption near the edge.", "Without the coupling, by the same functional and shift, absorption would reach 1 per μm at 2.80 eV, which is 0.13 eV above its band gap of 2.67 eV; the spread between polarisations would be 0.23 eV; the index at 589 nm would be 2.26; a film's efficiency would be 6.6%.", "With an empty 5f shell, the real absorption can begin far under HSE06's gap. UO₃'s begins about 1 eV under it (Wei et al., Chem. Sci. 16, 6744, 2025), and uranyl salts absorb from 2.5 eV (Skrodzki et al., Sci. Rep. 8, 11629, 2018), though our HSE06 gives UO₂F₂ a gap of 5.0 eV. The shift exceeds the unshifted direct gap with the coupling, so the strength of the absorption near the edge is uncertain. r²SCAN misplaces the f levels of Np, so the transitions from or to them are unreliable."]}, "run_times": {"this_property": ["r²SCAN single point (16 atoms, 45 k-points): 14 s on 4 vCPUs (Intel Xeon).", "HSE06 single point with band energies (16 atoms, 63 k-points, bands at 6 k-points): 2.9 min on 16 vCPUs (Intel Xeon).", "r²SCAN+SOC single point with band energies (16 atoms, 45 k-points, with a search for the band edges over many further k-points): 4.8 min on 16 vCPUs (Intel Xeon).", "r²SCAN+SOC single point with independent-particle optics (16 atoms, 180 k-points, 1,440-point k-mesh for the optics, 150 empty bands): 40 min on 32 vCPUs (Intel Xeon).", "r²SCAN single point with independent-particle optics (16 atoms, 180 k-points, 1,440-point k-mesh for the optics, 75 empty bands): 1.8 min on 16 vCPUs (AMD EPYC).", "r²SCAN single point with independent-particle optics (16 atoms, 63 k-points, 75 empty bands, k·p interpolation between the k-points): 7.9 min on 4 vCPUs (Intel Xeon).", "Together these used 25 vCPU-hours."]}}